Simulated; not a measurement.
{"formula": "SeO2", "space_group": "Pmc2_1", "property": "Seebeck coefficient against doping and temperature", "of": {"carriers": "holes"}, "method": {"name": "Boltzmann equation at a constant relaxation time, on r²SCAN's bands with spin–orbit coupling and without rVV10", "program": "The DFT code and BoltzTraP2 26.3.1", "known_error": "In our only tests with gaps over 1 eV in r²SCAN, on three oxides and TiCoSb, whose gaps reach 2.2 eV, it fell short of all 14 measured coefficients, typically by a third. Our checks add no k-points between the lines that a note describes, so a value can occasionally be off by several times what they show, above all where many bands cross near an edge, as in a supercell."}, "notes": ["Each mass is that of one parabolic band with as many holes and the same conductivity or Seebeck coefficient.", "The values without an axis are for grains of all orientations side by side.", "While one sign of carrier conducts, the coefficient depends on how the relaxation time changes with energy, and not on its length. The second set of values has scattering in proportion to the density of states, which in doped crystals missed measurements by more, nearly always falling short, and sometimes had the wrong sign.", "Doping only moves the Fermi level in the static crystal's bands, which is crude at 10²¹ per cm³. Phonon drag and polarons are left out, and whether the crystal can be so doped or so heated isn't calculated.", "The remaining notes are on the crystal's structure and ground state.", "The gap in r²SCAN+rVV10 is typically 20 to 30% too narrow, by our tests."], "caution": "Some of these results are doubtful; see the notes after them.", "structure": {"cell": {"a": 5.081, "b": 4.496, "c": 14.602}, "sites": [["Se", "2a", 0, 0.0252, 0], ["Se", "2a", 0, 0.4576, 0.2522], ["Se", "2b", 0.5, 0.1651, 0.6892], ["Se", "2b", 0.5, 0.4123, 0.9418], ["O", "2a", 0, 0.1024, 0.2321], ["O", "2a", 0, 0.3264, 0.474], ["O", "2b", 0.5, 0.0254, 0.5864], ["O", "2b", 0.5, 0.4428, 0.3397], ["O", "4c", 0.249, 0.4409, 0.669], ["O", "4c", 0.2502, 0.1366, 0.9195]], "relaxed_in": "r²SCAN+rVV10", "starting_structure": "a calculated one from the Materials Project"}, "values": {"net_doping_per_cm3": [1e+18, 1e+19, 1e+20, 1e+21], "seebeck_coefficient_microvolt_per_K": {"300 K": [694, 496, 300, 127], "600 K": [790, 592, 395, 206], "900 K": [848, 650, 452, 259]}, "seebeck_coefficient_with_scattering_by_density_of_states_microvolt_per_K": {"300 K": [635, 437, 243, 75], "600 K": [729, 531, 333, 145], "900 K": [789, 590, 393, 201]}, "seebeck_coefficient_by_axis_microvolt_per_K": {"a": {"300 K": [700, 502, 306, 123], "600 K": [791, 593, 395, 206], "900 K": [857, 659, 461, 269]}, "b": {"300 K": [701, 503, 309, 145], "600 K": [802, 604, 406, 216], "900 K": [855, 656, 458, 264]}, "c": {"300 K": [null, null, null, null], "600 K": [null, null, null, null], "900 K": [null, null, null, null]}}, "conductivity_over_relaxation_time_1e18_per_ohm_m_s": {"300 K": [0.0062, 0.062, 0.61, 5.1], "600 K": [0.0042, 0.042, 0.42, 3.8], "900 K": [0.0032, 0.032, 0.32, 3.0]}, "conductivity_over_relaxation_time_by_axis_1e18_per_ohm_m_s": {"a": {"300 K": [0.0054, 0.054, 0.53, 4.6], "600 K": [0.0037, 0.037, 0.37, 3.3], "900 K": [0.0029, 0.029, 0.28, 2.7]}, "b": {"300 K": [0.0062, 0.061, 0.6, 5.3], "600 K": [0.0046, 0.046, 0.45, 4.2], "900 K": [0.0036, 0.036, 0.36, 3.4]}, "c": {"300 K": [null, null, null, null], "600 K": [null, null, null, null], "900 K": [null, null, null, null]}}, "fermi_level_below_the_valence_band_top_eV": {"300 K": [-0.15, -0.09, -0.03, 0.05], "600 K": [-0.36, -0.24, -0.12, 0.01], "900 K": [-0.6, -0.42, -0.24, -0.05]}, "conductivity_mass_in_electron_masses": {"300 K": [4.5, 4.5, 4.6, 5.6], "600 K": [6.7, 6.7, 6.7, 7.5], "900 K": [8.8, 8.8, 8.8, 9.4]}, "seebeck_mass_in_electron_masses": {"300 K": [4.7, 4.7, 4.7, 4.8], "600 K": [5.0, 5.0, 5.0, 5.0], "900 K": [5.2, 5.2, 5.2, 5.2]}, "highest_power_factor_over_relaxation_time_1e10_W_per_m_K2_s": {"300 K": 8.5, "600 K": 16, "900 K": 20}, "doping_at_that_power_factor_per_cm3": {"300 K": 6e+20, "600 K": 1e+21, "900 K": 1e+21}, "seebeck_coefficient_at_that_power_factor_microvolt_per_K": {"300 K": 158, "600 K": 206, "900 K": 259}, "gap_of_these_bands_eV": 4.07}, "ground_state": {"method": "r²SCAN+rVV10", "program": "dft", "energy_above_hull_meV_per_atom": 0, "magnetic_order": "none"}, "notes_on_the_results": {"notes": ["The bands have a gap of 4.07 eV, against a gap of 4.09 eV without spin–orbit coupling.", "The sums count the calculated bands' states within 1.2 eV of the band edges, with BoltzTraP2's limit on the Fermi function's argument (fd._FD_XMAX) set to 60. For the second set, our script finds the mean squared velocity at each energy in bins of 0.005 meV, on up to eight randomly shifted k-meshes.", "BoltzTraP2 interpolated the bands from 567 k-points that symmetry leaves distinct, and misses further points near the edges by about 1 meV. The crystal's lattice planes lie up to 14.6 Å apart, so each k-point near a band edge was put on a line of 16 across the zone, at right angles to those planes. As a check, the sums were repeated with lines of half as many, and with a Fourier series that is smoother from one line to the next, each time with other random shifts. That changes the given tables of Seebeck coefficients and conductivities by 4% or less, with a coefficient's size taken as at least 86 μV/K and at most 500. Any that it changes by over 5%, or doesn't give, is null, as is an axis's coefficient wherever its conductivity is. So is any mass or power factor that rests on one, or itself changes by over 10%, or whose best doping isn't settled.", "The highest power factor is sought among the dopings of 10¹⁷ to 10²¹ per cm³ that give the coefficient the carriers' own sign, and leave the Fermi level within 0.5 eV of the gap. At 600 and 900 K it is still rising at one of those limits."]}, "run_times": {"this_property": ["r²SCAN single point (24 atoms, 32 k-points): 18 s on 4 vCPUs (AMD EPYC).", "r²SCAN single point (24 atoms, 120 k-points): 14 s on 16 vCPUs (AMD EPYC).", "r²SCAN single point with band energies (24 atoms, 32 k-points, bands at 59 k-points): 22 s on 16 vCPUs (AMD EPYC).", "r²SCAN single point with band energies, 2 runs (24 atoms, 32 k-points): 23 s (bands at 7 k-points) and 24 s (bands at 11 k-points) on 4 vCPUs (AMD EPYC).", "r²SCAN+SOC single point with band energies, 3 runs (24 atoms, 32 k-points): from 47 s (bands at 33 k-points) to 93 s (bands at 95 k-points) on 16 vCPUs (AMD EPYC), summing to 3.8 min.", "r²SCAN+SOC single point with band energies, 3 runs (24 atoms, 32 k-points): from 4.1 min to 5.2 min (both of those: bands at 138 k-points) on 16 vCPUs (Intel Xeon), summing to 14 min.", "BoltzTraP2, band interpolation and Boltzmann transport, 3 runs (24 atoms, 46 bands): from 35 s (306 irreducible k-points) to 58 s (567 irreducible k-points) on 4 vCPUs (AMD EPYC), summing to 2.5 min.", "Together these used 5.2 vCPU-hours."]}}